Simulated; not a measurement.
{"formula": "NaH3Se2O6", "space_group": "P2_1/c", "property": "surface energy and band edges", "of": {"face": "(0 0 1)", "termination": "O, with HSe at 1.42 Å beneath it as cut"}, "method": {"name": "r²SCAN on a slab, with HSE06 for the band edges that are marked so", "program": "dft", "known_error": "In our tests on ten faces, ionisation energies were on average 0.4 eV off in HSE06 and 0.8 in r²SCAN, and up to 1.1 and 1.7 too low (MgO), and seven faces' affinities 0.3 and 0.4 eV off on average, and up to 0.9 and 1.2; the surface energy is untested."}, "notes": ["The band edges are the crystal's own, and leave out the face's states in the gap.", "The cut isn't flat, but goes round some atoms.", "The cut breaks 7.1 Na–O (2.44 Å) bonds per nm², besides 7.1 H–O (1.55 Å) contacts, for the two new faces together.", "The slab is bare and stoichiometric. A learned potential (PET-OMat) chose its cut and starting positions, from which r²SCAN relaxed it, with its middle held. A reconstruction may have been missed.", "The remaining notes are on the crystal's structure and ground state.", "The gap in r²SCAN is typically 20 to 30% too narrow, by our tests."], "caution": "Some of these results are doubtful; see the notes after them.", "values": {"surface_energy_J_per_m2": null, "ionisation_energy_eV": 6.6, "electron_affinity_eV": 1.84, "ionisation_energy_hse06_eV": 7.2, "electron_affinity_hse06_eV": 1.4, "gap_at_face_eV": 4.41, "filled_surface_states_above_valence_top_eV": 0.34, "tensile_surface_stress_averaged_over_directions_N_per_m": 0.5, "outer_atoms_move_out_from_slab_middle_A": {"O": -0.62}}, "structure": {"cell": {"a": 5.804, "b": 4.853, "c": 11.564, "beta": 118.19}, "sites": [["Na", "2a", 0, 0, 0], ["H", "2b", 0.5, 0, 0], ["H", "4e", 0.2774, 0.0424, 0.6653], ["Se", "4e", 0.3274, 0.6195, 0.832], ["O", "4e", 0.1463, 0.7089, 0.1936], ["O", "4e", 0.332, 0.6741, 0.4531], ["O", "4e", 0.3519, 0.2099, 0.6415]], "relaxed_in": "r²SCAN", "starting_structure": "a calculated one from the Materials Cloud three-dimensional crystals database, as copied in the data set Massive Atomic Diversity", "slab": {"atoms": 72, "thickness_A": 30.6, "surface_cell": {"a": 4.85, "b": 5.8, "gamma": 90.0}}}, "ground_state": {"method": "r²SCAN", "program": "dft", "energy_above_hull_meV_per_atom": 0, "magnetic_order": "none"}, "notes_on_the_results": {"notes": ["Relaxed in a learned potential, the crystal would itself distort in this face's cell. That may have lowered the surface energy by up to 0.03 J/m², so it isn't given as a value. The slab's free planes may have distorted too, so its other values are less sure.", "Relaxing moves O atoms by up to 2.4 Å, so the values are of a face that has rearranged, and may no longer end as it was cut."]}, "run_times": {"this_property": ["The learned potential PET-OMat, first guess at the structure, which DFT may not use (24 atoms): 14 s on 4 vCPUs (AMD EPYC).", "The learned potential PET-OMat, screening and relaxations of candidate slabs, 3 runs (at most 128 atoms): from 2.7 min (1 face) to 19 min (15 faces) on 16 vCPUs (AMD EPYC), summing to 24 min.", "r²SCAN relaxation in a fixed cell, 6 runs (cell with vacuum): from 30 s (48 atoms, 8 k-points, 7 steps) to 85 s (120 atoms, 6 k-points, 10 steps) on 16 vCPUs (AMD EPYC), summing to 5.3 min.", "r²SCAN single point, 7 runs (cell with vacuum): from 13 s (48 atoms, 10 k-points) to 51 s (120 atoms, 8 k-points) on 16 vCPUs (AMD EPYC), summing to 2.9 min.", "r²SCAN single point, 5 runs: from 12 s (24 atoms, 50 k-points) to 38 s (48 atoms, 6 k-points, cell with vacuum) on 4 vCPUs (AMD EPYC), summing to 1.8 min.", "r²SCAN single point with band energies, 3 runs (cell with vacuum): from 55 s (72 atoms, 10 k-points, bands at 18 k-points) to 1.9 min (120 atoms, 8 k-points, bands at 22 k-points) on 16 vCPUs, summing to 4.0 min.", "r²SCAN single point with band energies, 2 runs (24 atoms, bands at 1 k-point): 8 s (16 k-points) and 10 s (24 k-points) on 4 vCPUs (AMD EPYC).", "HSE06 single point with band energies (24 atoms, 16 k-points, bands at 3 k-points): 15 s on 16 vCPUs (AMD EPYC).", "HSE06 single point, 3 runs (cell with vacuum): from 61 s (48 atoms, 6 k-points) to 2.0 min (72 atoms, 6 k-points) on 16 vCPUs (AMD EPYC), summing to 4.2 min.", "Together these used 11 vCPU-hours.", "These runs were for 3 cuts of its faces together."]}}